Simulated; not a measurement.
{"formula": "CuMg2V2O8", "space_group": "P2_1/c", "property": "magnetic ordering temperature, exchange couplings and magnons", "method": {"name": "r²SCAN fit to collinear orders' energies, with a classical Monte Carlo", "program": "The DFT code and UppASD 6.0.2", "known_error": "Our tests had too few crystals with such spins to give its error."}, "notes": ["These values belong to the calculated collinear order, which may well not be the real one, and another order would have others.", "The couplings are from the energies of collinear orders, with the relaxed crystal held. 17 runs were made, in cells of up to 52 atoms. The k-meshes have 16 to 45 points.", "This fit gave KCuF₃ five times its measured temperature, so with spins on Cu its temperatures may be far too high.", "The model leaves out anisotropy, which can hold a collinear order against a small gain.", "The Curie–Weiss temperature is much rougher than an ordering temperature, and can have the wrong sign where couplings compete.", "A coupling's neighbours are the number of such pairs that an atom of its first site has, on average.", "With the same couplings, quantum spins S would have mean-field and Curie–Weiss temperatures (S + 1)/S times as large as these classical ones.", "The remaining notes are on the crystal's structure and ground state.", "r²SCAN can choose the wrong magnetic order, or give one to a crystal that really has none."], "caution": "The crystal's structure or ground state is in some doubt; see the notes after the results.", "values": {"curie_temperature_K": null, "mean_field_temperature_K": null, "curie_weiss_temperature_K": 3.2, "model_keeps_the_order": false, "magnon_bandwidth_meV": null, "mean_spins_with_what_they_induce_μB": {"Cu": 1.0}, "chief_couplings": [{"pair": "Cu–Cu", "distance_Å": 5.1, "neighbours": 4, "J_meV": 0.25}, {"pair": "Cu–Cu", "distance_Å": 6.39, "neighbours": 2, "J_meV": -0.02}, {"pair": "Cu–Cu", "distance_Å": 8.12, "neighbours": 2, "J_meV": -0.07}]}, "structure": {"cell": {"a": 6.388, "b": 8.12, "c": 6.162, "beta": 115.99}, "sites": [["Cu", "2a", 0, 0, 0], ["Mg", "4e", 0.2709, 0.2492, 0.3836], ["V", "4e", 0.2425, 0.6248, 0.1375], ["O", "4e", 0.0059, 0.2385, 0.0019], ["O", "4e", 0.225, 0.5025, 0.3571], ["O", "4e", 0.2461, 0.5029, 0.923], ["O", "4e", 0.4999, 0.2295, 0.2402]], "relaxed_in": "r²SCAN", "starting_structure": "a calculated one from the Materials Project"}, "ground_state": {"method": "r²SCAN", "program": "dft", "energy_above_hull_meV_per_atom": 8, "magnetic_order": "ferromagnetic", "kind_of_order_is_decided_in_this_method": false}, "notes_on_the_results": {"notes": ["They are fitted to E = −Σ J e·e over pairs of unit vectors, so a positive J favours parallel spins. There are 6 couplings, out to 8.1 Å, which take in those of longer bonds. Of the couplings, 3 are too small to tell from none, and taken as none. The fit misses the energies by 0.02 meV per spin, where those energies span 1.1 meV per spin.", "All of one atom's couplings add up to: Cu +0.82 meV.", "Cooled in UppASD, the model ends in another collinear order, 0.04 meV per spin below this order. That gain is 9.7% of the cooled state's energy. In that state the Cu–Cu pairs at 6.39 Å that are parallel in this order have a mean cosine of −1.00.", "In a classical Monte Carlo (UppASD) the cooled state orders at 1.9 K, against 3.5 K in mean field. Since that state isn't the collinear order that was calculated, neither of its temperatures is given as a value.", "The remaining notes are on the crystal's structure and ground state.", "The magnetic order is undecided, since the lowest states are too close to rank with confidence.", "Without a U, the gap in r²SCAN of a compound with moments on an open d shell can be several times too narrow."]}, "run_times": {"this_property": ["r²SCAN single point, 17 runs (spin-polarised): from 11 s (26 atoms, 45 k-points) to 36 s (52 atoms, 20 k-points) on 16 vCPUs, summing to 6.4 min.", "UppASD, classical Heisenberg Monte Carlo temperature scan with the model's ground state (2 spins and 8 couplings per cell, supercells of some thousands of spins): 36 s on 16 vCPUs (AMD EPYC).", "Together these used 1.9 vCPU-hours."]}}